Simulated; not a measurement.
{"formula": "IrGe13Si17P", "space_group": "Pm", "property": "relaxed structure and formation energy", "method": {"name": "r²SCAN", "program": "dft", "known_error": "On alloys and other crystals with few anions or none in our tests, it missed measured formation enthalpies by 0.05 eV per atom and volumes by 1.5% on average. Its competing phases and elements may have used any of our builds. Put on one zero, their energies agreed within 0.13 meV per atom in nine of ten, but about one magnetic run in fifty ended in another state."}, "notes": ["The values with spin–orbit coupling rest on a further run, with no atom moved. All the others leave it out.", "The hull is built from a list of measured and predicted phases of these elements, in the same method. Most of those were relaxed by a learned potential and then loosely by DFT, which in a few left the potential's cell as it was.", "In our tests the cohesive energies of 22 transition metals missed by 0.4 eV per atom on average, and a compound carries its elements' errors in proportion.", "The states at the Fermi level are averaged over about 0.1 eV.", "A label such as Ge1 counts that element's sites, in the structure's order.", "Our list of phases has no other structure of this formula, so none was compared."], "values": {"formation_energy_eV_per_atom": 0.002, "energy_above_hull_meV_per_atom": 78, "cohesive_energy_eV_per_atom": 4.38, "band_gap_eV": 0.0, "states_at_fermi_level_per_eV_per_atom": 0.08, "unenhanced_sommerfeld_coefficient_mJ_per_K2_per_mol_of_atoms": 0.19, "density_g_per_cm3": 4.08, "volume_Å3_per_atom": 20.91, "magnetic_order": "none", "formation_energy_with_spin_orbit_eV_per_atom": 0.004, "band_gap_with_spin_orbit_eV": 0.0, "states_at_fermi_level_with_spin_orbit_per_eV_per_atom": 0.08, "dimensions_of_bonding": 3, "is_polar": true, "nearest_neighbours_Å": {"Si–P": 2.28, "Ir–Si": 2.29, "Si–Si": 2.34, "Ge–Si": 2.39}, "neighbours": {"Ir": "3 Si (1 at 2.29 and 2 at 2.32 Å) and 1 P at 2.30 Å [IrSi₃P, with angles of 98, 105, 114 and 118°]", "Ge1, Ge11 and Ge12": "2 Si at 2.39 to 2.40 Å and 2 Ge at 2.43 to 2.45 Å", "Ge2, Ge3, Ge4 and Ge13": "1 Si at 2.39 to 2.41 Å and 3 Ge at 2.42 to 2.46 Å", "Ge5, Ge6, Ge7 and Ge9": "3 Si at 2.39 to 2.41 Å and 1 Ge at 2.45 to 2.46 Å", "Ge8": "4 Si (3 at 2.41 and 1 at 2.42 Å) [tetrahedron, angles 98 to 114°]", "Ge10": "2 Si at 2.42 and 2.45 Å and 2 P at 2.43 Å [GeSi₂P₂ tetrahedron]", "Si1, Si2, Si3, Si7, Si8, Si13 and Si15": "3 Si at 2.34 to 2.38 Å and 1 Ge at 2.40 to 2.41 Å", "Si4": "1 P at 2.28 Å, 2 Si at 2.36 Å and 1 Ge at 2.41 Å", "Si5": "1 Ir at 2.29 Å, 1 Si at 2.38 Å and 2 Ge at 2.41 Å", "Si6, Si9, Si10 and Si12": "1 Si at 2.34 to 2.35 Å and 3 Ge at 2.39 to 2.40 Å", "Si11 and Si16": "2 Si at 2.35 to 2.36 Å and 2 Ge at 2.39 to 2.42 Å", "Si14": "4 Si (2 at 2.36 and 2 at 2.37 Å) [tetrahedron]", "Si17": "2 Ir at 2.32 Å and 2 Ge at 2.42 and 2.45 Å", "P": "1 Si at 2.28 Å, 1 Ir at 2.30 Å and 2 Ge at 2.43 Å [PSiIrGe₂ tetrahedron, angles 103 to 115°]"}, "shortest_distances_of_other_pairs_Å": {"Ir–Ge": 3.59, "Ir–Ir": 3.89}, "lowest_mixture_of_other_formulas": [{"formula": "Si", "share_of_atoms": 0.465}, {"formula": "Ge", "share_of_atoms": 0.406}, {"formula": "IrSi3P3", "space_group": "Cm", "share_of_atoms": 0.073, "formation_energy_eV_per_atom": -0.533, "structure_is_from": "our own calculations"}, {"formula": "Ir3Si5", "space_group": "P2_1/c", "share_of_atoms": 0.056, "formation_energy_eV_per_atom": -0.666, "structure_is_from": "the Materials Project"}], "energy_above_that_mixture_meV_per_atom": 78}, "structure": {"cell": {"a": 5.525, "b": 3.888, "c": 31.156, "beta": 90.78}, "sites": [["Ir", "1a", -0.0078, 0, -0.0018], ["Ge", "1a", 0.0323, 0, 0.7548], ["Ge", "1a", 0.0241, 0, 0.505], ["Ge", "1a", 0.003, 0, 0.2523], ["Ge", "1a", 0.2869, 0, 0.8197], ["Ge", "1a", 0.2458, 0, 0.1868], ["Ge", "1a", 0.2669, 0, 0.4398], ["Ge", "1a", 0.2862, 0, 0.6909], ["Ge", "1b", 0.4718, 0.5, 0.0654], ["Ge", "1b", 0.498, 0.5, 0.317], ["Ge", "1b", 0.5372, 0.5, 0.9432], ["Ge", "1b", 0.5495, 0.5, 0.8181], ["Ge", "1b", 0.7611, 0.5, 0.5049], ["Ge", "1b", 0.7412, 0.5, 0.2519], ["Si", "1a", -0.0175, 0, 0.1245], ["Si", "1a", 0.0036, 0, 0.3778], ["Si", "1a", 0.0245, 0, 0.6287], ["Si", "1a", 0.0419, 0, 0.8831], ["Si", "1a", 0.2154, 0, 0.0606], ["Si", "1a", 0.2468, 0, 0.3164], ["Si", "1a", 0.2759, 0, 0.5682], ["Si", "1b", 0.5196, 0.5, 0.5685], ["Si", "1b", 0.5185, 0.5, 0.4405], ["Si", "1b", 0.497, 0.5, 0.1881], ["Si", "1b", 0.5387, 0.5, 0.6913], ["Si", "1b", 0.7816, 0.5, 0.7538], ["Si", "1b", 0.7397, 0.5, 0.1269], ["Si", "1b", 0.7801, 0.5, 0.6293], ["Si", "1b", 0.7614, 0.5, 0.3791], ["Si", "1b", 0.7988, 0.5, 0.8816], ["Si", "1b", 0.7756, 0.5, 0.01], ["P", "1a", 0.2736, 0, 0.9442]], "relaxed_in": "r²SCAN", "before_relaxation": {"source": "a calculated one from the Open Quantum Materials Database", "space_group": "Pm", "cell": {"a": 5.567, "b": 3.929, "c": 31.411, "beta": 90.57}, "sites": [["Ir", "1a", 0, 0, 0], ["Ge", "1a", 0.0116, 0, 0.7535], ["Ge", "1a", 0.0213, 0, 0.505], ["Ge", "1a", 0.0216, 0, 0.2537], ["Ge", "1a", 0.2653, 0, 0.819], ["Ge", "1a", 0.2706, 0, 0.1884], ["Ge", "1a", 0.2707, 0, 0.4401], ["Ge", "1a", 0.2712, 0, 0.6898], ["Ge", "1b", 0.496, 0.5, 0.0665], ["Ge", "1b", 0.5095, 0.5, 0.3181], ["Ge", "1b", 0.5257, 0.5, 0.9432], ["Ge", "1b", 0.5299, 0.5, 0.817], ["Ge", "1b", 0.7571, 0.5, 0.5051], ["Ge", "1b", 0.7591, 0.5, 0.2532], ["Si", "1a", 0.0085, 0, 0.1258], ["Si", "1a", 0.0099, 0, 0.3784], ["Si", "1a", 0.0111, 0, 0.6277], ["Si", "1a", 0.022, 0, 0.8828], ["Si", "1a", 0.2366, 0, 0.0616], ["Si", "1a", 0.2595, 0, 0.3181], ["Si", "1a", 0.269, 0, 0.5683], ["Si", "1b", 0.5103, 0.5, 0.5683], ["Si", "1b", 0.5214, 0.5, 0.4404], ["Si", "1b", 0.5215, 0.5, 0.1888], ["Si", "1b", 0.5234, 0.5, 0.69], ["Si", "1b", 0.7618, 0.5, 0.7524], ["Si", "1b", 0.7675, 0.5, 0.1281], ["Si", "1b", 0.7688, 0.5, 0.6286], ["Si", "1b", 0.7705, 0.5, 0.3799], ["Si", "1b", 0.7809, 0.5, 0.8806], ["Si", "1b", 0.7852, 0.5, 0.0087], ["P", "1a", 0.26, 0, 0.9438]]}}, "notes_on_the_results": {"notes": ["DFT reaches this structure both by itself and after a learned potential has taken the relaxation's first steps. No distortion of lower symmetry was looked for, except any that an order of spins or orbitals brings, so the crystal may be unstable against one.", "The formation energy is relative to fcc Ir, diamond Ge, diamond Si and black P (measured enthalpies usually start from red P or else from white P, which lies higher).", "No lower state came from starting with parallel or opposed spins."]}, "run_times": {"relaxation_and_ground_state": ["The learned potential PET-MAD, first guess at the structure, which DFT may not use (32 atoms): 10 s on 4 vCPUs (AMD EPYC).", "r²SCAN single point, 15 runs: from 19 s (32 atoms, 20 k-points, spin-polarised) to 2.4 min (64 atoms, 32 k-points, spin-polarised, light settings) on 16 vCPUs (Intel Xeon), summing to 13 min.", "r²SCAN relaxation, 2 runs (32 atoms, 6 steps): 36 s (35 k-points) and 46 s (60 k-points) on 16 vCPUs (Intel Xeon).", "r²SCAN single point with band energies (32 atoms, 60 k-points, bands at 129 k-points): 1.7 min on 16 vCPUs (Intel Xeon).", "r²SCAN single point with density of states (32 atoms, 36 k-points, 288-point k-mesh for the density of states): 63 s on 16 vCPUs (Intel Xeon).", "r²SCAN+SOC single point with density of states (32 atoms, 36 k-points, 288-point k-mesh for the density of states): 4.5 min on 16 vCPUs (Intel Xeon).", "Together these used 5.7 vCPU-hours."]}}